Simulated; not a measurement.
{"formula": "CsNdHgSe3", "space_group": "Cmcm", "property": "lattice thermal conductivity", "of": {"temperature_K": 300}, "method": {"name": "the phonons' Boltzmann equation with three-phonon, four-phonon and isotope scattering, and wave-like tunnelling between branches, on forces from r²SCAN+rVV10", "program": "Our DFT code, phono3py 4.13 and FourPhonon 1.3, with our own scripts for the force constants", "known_error": "In our test of r²SCAN near 300 K on 44 crystals that are bonded in three dimensions, it lay typically 13% above single crystals' measured values and 50% above polycrystals', and one in ten was off by a factor of 2."}, "notes": ["The conductivity is a mean over directions, for the perfect lattice as it is at 0 K, whether or not that survives to this temperature.", "The force constants were fitted to the forces in 118 randomly displaced supercells, with Born charges found by perturbation theory in our DFT code with r²SCAN.", "The strongest bonds set the cubic forces' share, which says little of a loosely held atom.", "The carriers' medians are weighted by the heat that each mode carries, and that of the free path needn't be the product of the other two. These medians follow whichever modes still carry the heat, so more scattering can raise them.", "The carriers' speed along a direction is only its part that way, and the figures that name no direction are of the mean.", "Branches are counted from the lowest at each wavevector.", "The phonons' mesh has 750 wavevectors, and a listed mode's share of the heat is that of all its equivalent wavevectors together. The modes nearest Γ also stand for the longer waves that the mesh misses, so their shares, and those of the lowest frequencies, depend on the mesh. The four-phonon rates are sampled at random, so the lifetime and share of a mode that is scattered mostly that way can be far off.", "Tunnelling between branches is in the conductivity, and is left out of the shares of the heat and of the medians.", "The 4f levels of Nd, which scatter phonons and hold heat in a real crystal, are left out.", "An element's sites are numbered in the order in which the structure lists them.", "Wavevectors q are in the reciprocal axes of the conventional cell. After ≡ comes the shortest equivalent one.", "Our tests of these vibrations against measurement had no crystal with a partly filled 4f shell in the core.", "The values leave out spin–orbit coupling.", "The remaining notes are on the crystal's structure and ground state.", "Nd is calculated as trivalent, with its 4f electrons held in the core, so their moment and levels are left out. Its PAW file is pslibrary's, regenerated with an added f projector that was set by agreement with VASP.", "The gap in r²SCAN+rVV10 is typically 20 to 30% too narrow, by our tests.", "With spin–orbit coupling a gap in r²SCAN+rVV10 is usually too narrow, so it needn't be nearer the real one than the gap without.", "The ground state's values with spin–orbit coupling are our DFT code's without it, plus the changes that VASP finds in r²SCAN, since our DFT code can't add it with our PAW files that hold 4f electrons in the core."], "caution": "The crystal's structure or ground state is in some doubt; see the notes after the results.", "structure": {"cell": {"a": 4.34, "b": 15.773, "c": 11.267}, "sites": [["Cs", "4c", 0, 0.2567, 0.25], ["Nd", "4a", 0, 0, 0], ["Hg", "4c", 0, 0.5461, 0.25], ["Se", "4c", 0, 0.9381, 0.25], ["Se", "8f", 0, 0.3742, 0.5471]], "relaxed_in": "r²SCAN+rVV10", "starting_structure": "a measured one from the Crystallography Open Database"}, "values": {"conductivity_W_per_m_K": 0.9, "conductivity_by_axis_W_per_m_K": {"a": 1.3, "b": 0.43, "c": 0.97}, "isotopically_pure_conductivity_W_per_m_K": 0.91, "conductivity_in_100_nm_grains_W_per_m_K": 0.73, "conductivity_by_axis_within_one_100_nm_grain_W_per_m_K": {"a": 1.1, "b": 0.34, "c": 0.8}, "frequency_below_which_heat_is_carried_in_100_nm_grains_cm-1": {"50%": 35, "90%": 91}, "percent_of_heat_by_the_lowest_three_branches_in_100_nm_grains": 47, "lattice_thermal_diffusivity_mm2_per_s": 0.72, "isochoric_heat_capacity_MJ_per_m3_K": 1.26, "heat_carriers": {"median_free_path_nm": 11, "median_speed_km_per_s": 1.4, "median_lifetime_ps": 9.1, "percent_of_heat_capacity_that_carries_half_the_heat": 1.9}, "heat_carriers_along_the_best_direction": {"median_speed_km_per_s": 1.2, "median_lifetime_ps": 7.8, "percent_of_heat_capacity_that_carries_half_the_heat": 1.5}, "heat_carriers_along_the_worst_direction": {"median_speed_km_per_s": 0.97, "median_lifetime_ps": 17, "percent_of_heat_capacity_that_carries_half_the_heat": 0.28}, "frequency_below_which_heat_is_carried_cm-1": {"50%": 28, "90%": 83}, "percent_of_heat_by_frequency_cm-1": {"0 to 20": 31, "20 to 40": 33, "40 to 60": 15, "60 to 80": 9, "80 to 100": 6, "100 to 120": 1, "120 to 140": 2, "over 140": 4}, "percent_of_heat_by_branch": {"1": 16, "2": 20, "3": 21, "4": 4, "5": 3, "6": 2, "7 to 36": 34}, "modes_that_carry_the_most_heat": [{"branch": 3, "at": "q = (1/15, 0, 0)", "equivalent_wavevectors": 2, "frequency_cm-1": 16, "speed_km_per_s": 2.9, "lifetime_ps": 73, "percent_of_heat": 4.1}, {"branch": 3, "at": "q = (0, 0, 1/5)", "equivalent_wavevectors": 2, "frequency_cm-1": 20, "speed_km_per_s": 2.9, "lifetime_ps": 35, "percent_of_heat": 2.4}, {"branch": 2, "at": "q = (1/15, 0, 0)", "equivalent_wavevectors": 2, "frequency_cm-1": 9, "speed_km_per_s": 1.7, "lifetime_ps": 96, "percent_of_heat": 1.9}, {"branch": 3, "at": "q = (0, 1/5, 1/5)", "equivalent_wavevectors": 4, "frequency_cm-1": 21, "speed_km_per_s": 2.8, "lifetime_ps": 18, "percent_of_heat": 1.7}, {"branch": 2, "at": "q = (1/15, 0, 1/5)", "equivalent_wavevectors": 4, "frequency_cm-1": 16, "speed_km_per_s": 1.9, "lifetime_ps": 41, "percent_of_heat": 1.7}, {"branch": 3, "at": "q = (0, 1/5, 0)", "equivalent_wavevectors": 2, "frequency_cm-1": 10, "speed_km_per_s": 2.2, "lifetime_ps": 68, "percent_of_heat": 1.7}, {"branch": 3, "at": "q = (1/15, 1/5, 0)", "equivalent_wavevectors": 4, "frequency_cm-1": 19, "speed_km_per_s": 2.7, "lifetime_ps": 21, "percent_of_heat": 1.7}, {"branch": 2, "at": "q = (0, 0, 1/5)", "equivalent_wavevectors": 2, "frequency_cm-1": 10, "speed_km_per_s": 1.7, "lifetime_ps": 76, "percent_of_heat": 1.7}], "heat_capacity_weighted_anharmonic_linewidth_percent_of_frequency": 3.4, "cubic_forces_at_classical_thermal_displacements_percent_of_harmonic": 23, "four_phonon_percent_of_heat_carrying_phonons_scattering": 15, "tunnelling_percent_of_conductivity": 10}, "ground_state": {"method": "r²SCAN+rVV10", "program": "our DFT code", "energy_above_hull_meV_per_atom": 0, "magnetic_order_without_4f_moments": "none"}, "notes_on_the_results": {"notes": ["The conductivity would be 19% higher without four-phonon scattering, and 1% lower in the relaxation-time approximation.", "Our own correction for the longest sound waves, which phono3py's mesh samples poorly, gives 10% of the conductivity.", "The grains' walls are taken to scatter every phonon. The conductivity in grains includes 0.09 W/(m K) of tunnelling, which was calculated again with the walls' scattering added to the modes' widths. The values by axis within one grain include tunnelling.", "Tunnelling isn't calculated again for the mean values without four-phonon scattering and with one isotope of each element, but is held at 0.09 W/(m K).", "By the fitted force constants, the lowest optical mode at Γ is 34 cm⁻¹, moving the atoms mostly along b, with 67% of its kinetic energy on Hg, 17% on Cs and 17% on Se (10% on Se1); and the lowest mode of the waves that double the cell, at the zone-boundary point q = (1, 0, 0) ≡ (0, 1, 0), is 19 cm⁻¹, moving the atoms mostly along c, with 36% of its kinetic energy on Se (20% on Se2 and 16% on Se1), 33% on Hg and 30% on Nd. Under 40 cm⁻¹ the fit can be off by tens of cm⁻¹, and can hide a weak instability. A mode can be low because its atoms are heavy, so these shares needn't show which atom is held most loosely.", "A separate calculation of its harmonic spectrum, by frozen waves, found no imaginary mode at its own wavevectors.", "The remaining notes are on the crystal's structure and ground state.", "The ground state's band edges weren't searched for again with spin–orbit coupling, so its gap with that may be too wide."]}, "run_times": {"this_property": ["Drawing of randomly displaced supercells: 1 s on 4 vCPUs (AMD EPYC).", "Our DFT code, r²SCAN+rVV10 single point, 122 runs: from 8 s (36 atoms, 2×2×2 k-mesh) to 46 s (60 atoms, 8 k-points) on 16 vCPUs (AMD EPYC), summing to 44 min.", "Our DFT code, r²SCAN DFPT permittivity and Born charges with their ground state (12 atoms, 48 k-points, 256-point k-mesh for the field's response in a reduced basis): 5.8 min on 16 vCPUs (AMD EPYC).", "phono3py and FourPhonon, phonon Boltzmann transport with three-phonon scattering and randomly sampled four-phonon processes, after a fit of force constants to given forces (12 atoms, 750 three-phonon q-points): 3.6 min on 16 vCPUs (AMD EPYC).", "Together these used 14 vCPU-hours."]}}